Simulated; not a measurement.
{"step": "Ir(CH2CHCHCH2)(Cp)* → Ir(CH2CHCCH2)(Cp)* + H*", "covered_by": "O*, 12 in the cell, or 7.4 a nm²", "abbreviations": {"Cp": "cyclopentadienyl, C5H5"}, "face": "Ir(111)", "about": "Part of a network of reactions for the thermal atomic layer deposition of Ir on itself. The slab was cut from the crystal at rev-vdW-DF2's lattice (a = 3.859 Å), and is 11.1 Å thick, with its lowest 67% of atoms held. In rev-vdW-DF2's tests of this slab with Cl, CO and an adatom, a finer k-mesh than the energies' moved an energy of adsorption by up to 0.02 eV (1.0%), a wider cell (where the site was the same) by 0.05 eV (2.3%), and more held layers by 0.06 eV (2.9%), where the percentages are of those energies' mean size.", "method": "Plane-wave PAW DFT in our DFT code. rev-vdW-DF2 made the structures and vibrations, from starts that learned potentials proposed, and r²SCAN+rVV10, optB88-vdW and RPBE are single points on those structures. optB88-vdW is close kin to rev-vdW-DF2, so their agreement shows little. RPBE has no dispersion, so it binds large fragments too weakly, to the slab and to each other. A star marks what is adsorbed. Energies are electronic, with no zero-point energy unless they say so. PET-MAD ran with D3 dispersion. The slab is Ir150, with its lowest 100 atoms held, in a cell of 1.61 nm² by 32.5 Å, with a dipole correction. Its k-mesh is 2×2 shifted for structures and 3×3 shifted for energies, which are extrapolated from a Gaussian smearing of 0.2 eV. Each energy had a search for lower electronic states. rev-vdW-DF2's also tested for a magnet, and the other methods have spin only where it found one. In a bond or a structure the slab's atoms are marked (s) and the layer's (l), and z is from the slab's highest atom under the layer alone. Atoms count as bonded within 1.22 times the sum of their covalent radii plus 0.1 Å, and hollows of different stacking aren't told apart. Wavenumbers are with the slab held still, so by the reduced mass the stretch of a bond to one of its atoms is too low, by up to about half where that atom is much the lighter. The layer is held still too, so the stretch of a heavy atom's bond to one of its light atoms can be several times too low. The layer's copies are spectators, and whatever the equation names is added to them. Every structure has that same count, which stay whole on the slab but are arranged anew, and its energy is taken against the layer alone, as its own search arranged it, which needn't be the lowest way. What is added can squeeze the spectators into the rest of a small cell, which can cost more than on a wide face at this coverage. Only a metal atom that is added, bare or in a complex, may bond to spectators, and not if one of its ligands is their like. Any other bond to one counts as another species, and so as another step. Whether such a layer would form, or last at a process's temperature, isn't tested here. Each reactant and product is at its lowest found, in a cell of its own with the whole layer. But Ir(CH2CHCHCH2)(Cp)* was sought by landing the free molecule, so a lower form may lie behind a barrier. A path may pass through such a form, and the values still count from the given one.", "the_layer_alone_in_rev-vdW-DF2": {"copies_by_their_bonds": {"O to 3 Ir": 12}}, "search": "The learned potential PET-MAD began 18 scans and 40 guesses with the bonds half made, tried tops in 64 further arrangements of the spectators, and refined the lowest. DFT tried 3 of its lowest paths, and a lower one may exist. Moves between sites, of the spectators too, are taken to be faster than the step.", "known_errors": ["Against 15 barriers of small molecules on Ru, Rh, Ir and NiAl, derived from measurements (three are those of functionals that match molecular beams, one of them RPBE), the mean absolute error was 0.41 eV (46% of the mean size) in rev-vdW-DF2, 0.50 (55%) in r²SCAN+rVV10, 0.35 (39%) in optB88-vdW and 0.16 (18%) in RPBE. On average rev-vdW-DF2 put the 7 from the gas 0.56 eV (77%) too low, the 5 splittings on the surface 0.29 eV (31%) too low and the 3 recombinations 0.28 eV (22%) too high. In rev-vdW-DF2, 29 differences between them of over 0.2 eV (0.87 on average) were 58% off, and 86% had the right sign. So rev-vdW-DF2 missed our pass mark (0.2 eV and 25%, with differences under 50% off and 85% right in sign). RPBE met it. Trends between faces are barely tested. No measured case had a halogen, a precursor or a large ligand, or was on Mo or a silicide.", "In all 26 whole reactions that were checked against tabulated enthalpies (of metal halides, carbonyls and RuO₄), all four methods put the way from the gaseous precursor to the film too far uphill, by a mean 1.6 to 1.9 eV a molecule (47% to 57% of the mean size). Their spread doesn't show this error, and how it's shared among the steps is unknown.", "That check is of clean faces. Among spectators only two values were checked, water's binding among O on Ru and CO's barrier to burning among O on Rh (with 0.44 of a layer, against the measured 0.5), and the mean absolute error was 0.18 eV (20% of the mean size) in rev-vdW-DF2, 0.33 (37%) in r²SCAN+rVV10, 0.18 (21%) in optB88-vdW and 0.27 (30%) in RPBE. These are too few for a pass.", "A lower arrangement may exist. A fragment that is no step's reactant has seldom had such a start.", "Of 161 random states and tops on covered faces, a search twice as long from another seed found one lower by over 0.1 eV for 29 (18%), by 1.12 eV at most, and only a higher one for 25. It found one for 1 of the 2 that had none.", "In 14 random cases with no spin in the narrower cells, VASP's r²SCAN+rVV10 gave the saddles' heights over their two ends within 0.008 eV of this program's on average (1.0% of their mean size), and 0.04 eV at worst."], "outcome": "The top is a saddle that was converged on DFT's forces, with a negative curvature along its mode. DFT relaxations from its two sides gave the structures before and after it. Those could stop at 0.05 eV/Å, so either may be a shelf and no true minimum.", "top_above_the_reactants_eV": {"covered": {"rev-vdW-DF2": 0.53, "r²SCAN+rVV10": 0.58, "optB88-vdW": 0.55, "RPBE": 0.69, "range": "0.16 eV, 27% of their mean size (0.05 eV without RPBE)"}, "clean": {"rev-vdW-DF2": 0.28, "r²SCAN+rVV10": 0.29, "optB88-vdW": 0.33, "RPBE": 0.42}}, "top_above_the_free_molecule_eV": {"covered": {"rev-vdW-DF2": -0.6, "r²SCAN+rVV10": -0.9, "optB88-vdW": -0.68, "RPBE": 1.09, "range": "1.99 eV, 243% of their mean size (0.30 eV without RPBE)", "signs": "differ, but only by RPBE's"}, "clean": {"rev-vdW-DF2": -0.74, "r²SCAN+rVV10": -1.04, "optB88-vdW": -0.74, "RPBE": 0.76}}, "rise_of_the_top_from_the_clean_face_eV": {"rev-vdW-DF2": 0.14, "r²SCAN+rVV10": 0.14, "optB88-vdW": 0.06, "RPBE": 0.34, "range": "0.28 eV, 165% of their mean size (0.08 eV without RPBE)", "signs": "agree"}, "rates": {"about": "By transition-state theory, at kT/h over the highest in free energy of the top and the two sides, with no tunnelling, diffusion or count of equivalent paths. Where two fragments meet, a constant is per site, and is to be multiplied by both coverages. The adsorbate's atoms vibrate harmonically on a rigid slab, with imaginary modes and those under 50 cm⁻¹ raised to that, which understates the entropy of what is loosely bound. They leave out the layer's own vibrations and the entropy of its arrangements. The products apart have no energy here, so no rise to them is counted.", "°C": [200, 300, 400], "forward": {"rev-vdW-DF2_zero_point_change_to_the_top_eV": -0.15, "rev-vdW-DF2_prefactor_over_the_top_at_300_°C_per_s": "1.5e+13", "log10_rate_constant_per_s": {"rev-vdW-DF2": [9.0, 9.9, 10.5], "r²SCAN+rVV10": [8.4, 9.4, 10.0], "optB88-vdW": [8.8, 9.7, 10.3], "RPBE": [7.3, 8.5, 9.3], "range": [1.7, 1.4, 1.2], "range_without_RPBE": [0.6, 0.5, 0.5]}}, "from_the_gas": {"about": "Of an ideal gas that is trapped at every collision, and then either leaves or takes this step, on 15 sites a nm². It assumes a free way to where the path begins, which may be a ready hole in the layer, so the real chance may be orders of magnitude lower.", "collisions_per_site_and_s_at_10_Pa": [4600.0, 4200.0, 3800.0], "log10_chance_per_collision_if_the_way_in_is_free": {"rev-vdW-DF2": [0.0, 0.0, -0.1], "r²SCAN+rVV10": [0.0, 0.0, 0.0], "optB88-vdW": [0.0, 0.0, 0.0], "RPBE": [-15.5, -13.5, -12.1], "range": [15.5, 13.5, 12.1], "range_without_RPBE": [0.0, 0.0, 0.1]}}}, "in_rev-vdW-DF2": {"apart": {"Ir(CH2CHCHCH2)(Cp)*": "C to 1 Ir"}, "along_the_path": {"before": {"eV_against_the_top_on_the_structures_mesh": -0.32, "parting_C5–H6_Å": 1.18, "bonded": "C to 1 Ir"}, "top": {"eV_against_the_top_on_the_structures_mesh": 0.0, "parting_C5–H6_Å": 1.75, "bonded": "C to 1 Ir; H to 1 Ir"}, "after": {"eV_against_the_top_on_the_structures_mesh": -0.12, "parting_C5–H6_Å": 2.35, "bonded": "C to 1 Ir; H to 3 Ir"}}, "at_the_top": {"bonds_to_the_slab_Å": {"C5–Ir(s)": [2.12], "H6–Ir(s)": [1.68]}, "own_bonds_Å": {"Ir1–C2": 2.14, "Ir1–C5": 2.16, "C2–C5": 1.45, "Ir1–C7": 2.13, "C5–C7": 1.45, "Ir1–C9": 2.15, "C7–C9": 1.44, "Ir1–C12": 2.2, "Ir1–C14": 2.21, "C12–C14": 1.44, "Ir1–C16": 2.27, "C14–C16": 1.44, "Ir1–C18": 2.27, "C16–C18": 1.43, "Ir1–C20": 2.21, "C12–C20": 1.44, "C18–C20": 1.43}, "bader_charge_e": 0.33, "bader_charges_e": {"Ir1": 0.56, "C2": -0.11, "C5": -0.2, "C7": -0.08, "C9": -0.1, "C12": -0.1, "C14": -0.1, "C16": -0.07, "C18": -0.09, "C20": -0.09}, "work_function_eV": {"the_layer_alone": 6.26, "with_it": 5.14}, "wavenumbers_cm-1": "626i 18 35 58 60 69 101 137 215 244 299 334 355 363 403 426 453 484 501 566 571 637 767 786 800 806 810 816 833 876 887 891 921 940 952 985 990 1021 1036 1041 1073 1099 1170 1237 1242 1321 1333 1346 1394 1399 1417 1451 1535 2993 3022 3096 3112 3113 3131 3142 3150 3156 3164", "to_the_nearest_spectators_Å": ["H4–O(l) 2.17", "H8–O(l) 2.35", "H17–O(l) 2.65"], "structure_Å": "Ir1 0.00 0.00 3.88; C2 -0.45 1.91 3.03; H3 -1.12 2.52 3.65; H4 0.39 2.47 2.64; C5 -1.05 0.88 2.21; H6 0.22 0.02 1.37; C7 -1.91 -0.02 2.95; H8 -2.31 -0.93 2.50; C9 -2.08 0.25 4.35; H10 -2.28 1.26 4.71; H11 -2.57 -0.54 4.93; C12 1.54 0.05 5.45; H13 1.67 0.88 6.14; C14 2.19 -0.11 4.17; H15 2.88 0.59 3.71; C16 1.79 -1.38 3.63; H17 2.11 -1.79 2.68; C18 0.87 -1.99 4.54; H19 0.37 -2.94 4.40; C20 0.71 -1.10 5.66; H21 0.07 -1.28 6.52; Ir(s) -0.70 0.66 0.13; O(l) 2.03 2.26 1.23; O(l) -3.43 -2.56 1.24; O(l) 3.51 -0.10 1.21"}}, "notes": ["In RPBE the reactant lies above the free molecule at this structure, so barriers and rates from that state mean little there."], "doubts": ["The barrier to getting through the layer from the gas has no estimate here, and may be what limits this step."], "run_times": ["a search for a fragment's layers with the learned potential PET-MAD (179 atoms): 2,130 s on 16 vCPUs (AMD EPYC).", "anneals by molecular dynamics, and relaxations with a learned potential, and not DFT (162 atoms): 146 s on one shared H100.", "relaxations with a learned potential, and not DFT (162 atoms): 1 s on one shared H100.", "rev-vdW-DF2 relaxation of a slab in our DFT code, 4 runs (162 atoms): 179 to 242 s each on 16 vCPUs (AMD EPYC).", "a run of our DFT code that needed more memory, 3 runs (162 to 183 atoms): 199 to 237 s each on 16 vCPUs (AMD EPYC).", "rev-vdW-DF2 single point on a slab in our DFT code, with a search for lower electronic states, 3 runs (162 to 183 atoms): 723 to 1,376 s each on 32 vCPUs (AMD EPYC, Intel Xeon).", "a search for a fragment's poses with the learned potential PET-MAD (171 atoms): 1,483 s on 16 vCPUs (Intel Xeon).", "a search for a step's saddles with the learned potential PET-MAD, 2 runs (171 to 183 atoms): 4,031 to 4,380 s each on 16 vCPUs (AMD EPYC).", "a search for a fragment's poses among spectators with the learned potential PET-MAD (183 atoms): 554 s on 16 vCPUs (Intel Xeon).", "rev-vdW-DF2 search for a saddle and its ends in our DFT code, with the learned potential PET-MAD choosing the steps (183 atoms): 2,879 s on 16 vCPUs (AMD EPYC).", "r²SCAN+rVV10 single point on a slab in our DFT code, with a search for lower electronic states, 2 runs (162 to 183 atoms): 968 to 1,229 s each on 16 vCPUs (AMD EPYC).", "optB88-vdW single point on a slab in our DFT code, with a search for lower electronic states, 2 runs (162 to 183 atoms): 267 to 291 s each on 16 vCPUs (AMD EPYC).", "RPBE single point on a slab in our DFT code, with a search for lower electronic states, 2 runs (162 to 183 atoms): 201 to 349 s each on 16 vCPUs (AMD EPYC, Intel Xeon).", "rev-vdW-DF2 single point on a slab in our DFT code, with a search for lower electronic states (162 atoms): 91 s on 16 vCPUs (AMD EPYC).", "rev-vdW-DF2 force constants of an adsorbate by finite differences in our DFT code, 4 runs (183 atoms): 1,701 to 4,626 s each on 16 vCPUs (AMD EPYC, Intel Xeon)."]}